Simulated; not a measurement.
{"formula": "Cs3CdCl5", "space_group": "I4/mcm", "property": "Bader charges", "method": {"name": "r²SCAN+rVV10, with Bader's analysis of the density", "program": "our DFT code", "known_error": "In our tests on over 100 crystals, our DFT code's and VASP's mean charges of an element differed by 0.01 e in the median, and by about 0.3 e at most, in perchlorates, where our DFT code's match a calculation with all the electrons."}, "notes": ["Sites are numbered by element in the order of the structure's list, and are given only where an element's atoms differ by 0.05 e or more.", "A Bader charge is not an oxidation state: in a salt it's usually smaller, and in an alloy it also counts how the atoms share the space.", "Our own script averages the atoms' charges, and gives any maximum of the density on a bond between two like atoms of a non-metal or metalloid to those atoms.", "The remaining notes are on the crystal's structure and ground state.", "The gap of a halide in r²SCAN+rVV10 is typically 25 to 35% too narrow, by our tests."], "values": {"mean_charges_e": {"Cs": 0.87, "Cd": 1.13, "Cl": -0.75}, "charges_of_unlike_sites_e": {"Cl1": -0.85, "Cl2": -0.72}, "mean_basin_volumes_Å3": {"Cs": 37.5, "Cd": 19.6, "Cl": 35.5}}, "structure": {"cell": {"a": 9.035, "c": 15.183}, "sites": [["Cs", "4a", 0, 0, 0.25], ["Cs", "8h", 0.156, 0.656, 0], ["Cd", "4b", 0, 0.5, 0.25], ["Cl", "4c", 0, 0, 0], ["Cl", "16l", 0.1532, 0.6532, 0.3479]], "relaxed_in": "r²SCAN+rVV10", "starting_structure": "a calculated one from the Materials Cloud three-dimensional crystals database, as copied in the data set Massive Atomic Diversity"}, "ground_state": {"method": "r²SCAN+rVV10", "program": "our DFT code", "energy_above_hull_meV_per_atom": 28, "magnetic_order": "none"}, "run_times": {"this_property": ["Our DFT code, r²SCAN+rVV10 single point with Bader charges (18 atoms, 75 k-points): 62 s on 4 vCPUs (AMD EPYC)."]}}